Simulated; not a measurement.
{"formula": "Ag6SnSb", "space_group": "Pmm2", "property": "plasma frequency and Fermi velocity", "method": {"name": "r²SCAN", "program": "The DFT code and BoltzTraP2 26.3.1", "known_error": "In our tests on 28 metals, its plasma frequencies missed the measured ones by 13% in the median and were mostly too high, most of all in the magnets Fe and FeSn, at 1.7 and 2.6 times the measured."}, "notes": ["BoltzTraP2 interpolated the bands from 1520 irreducible k-points. The sums over the Fermi surface are at 300 K, without spin–orbit coupling. The plasma frequency is Drude's, unscreened. All electrons are taken to have one mean free path λ, which isn't calculated. Correlations that make electrons heavier are left out."], "values": {"plasma_frequency_eV": 4.71, "rms_fermi_velocity_1e5_m_per_s": 8.51, "resistivity_times_mean_free_path_1e-16_ohm_m2": 19.8, "lowest_plasma_frequency_eV": 4.21, "highest_plasma_frequency_eV": 5.4, "resistivity_times_mean_free_path_along_best_axis_1e-16_ohm_m2": 16.4, "resistivity_times_mean_free_path_along_worst_axis_1e-16_ohm_m2": 23.6}, "structure": {"cell": {"a": 4.804, "b": 6.054, "c": 5.262}, "sites": [["Ag", "1a", 0, 0, 0], ["Ag", "1d", 0.5, 0.5, 0.3505], ["Ag", "2g", 0, 0.2535, 0.5214], ["Ag", "2h", 0.5, 0.2543, 0.8414], ["Sn", "1b", 0, 0.5, 0.0138], ["Sb", "1c", 0.5, 0, 0.3507]], "relaxed_in": "r²SCAN", "starting_structure": "a calculated one from the Materials Project"}, "ground_state": {"method": "r²SCAN", "program": "dft", "energy_above_hull_meV_per_atom": 36, "magnetic_order": "none"}, "notes_on_the_results": {"notes": ["The plasma frequency is 5.40 eV along a, 4.45 along c and 4.21 along b, with a root mean square of 4.71. On their own k-mesh, these sums have 0.22 states per eV and atom at the Fermi level.", "The resistivity times λ is 16.4 × 10⁻¹⁶ Ω m² along a, 20.7 along c and 23.6 along b, with a harmonic mean of 19.8."]}, "run_times": {"this_property": ["r²SCAN single point with band energies (8 atoms, 300 k-points, bands at 96 k-points): 41 s on 4 vCPUs (Intel Xeon).", "r²SCAN single point with band energies, 7 runs (8 atoms, 300 k-points): from 15 s (bands at 225 k-points) to 22 s (bands at 760 k-points) on 16 vCPUs (AMD EPYC), summing to 2.1 min.", "BoltzTraP2, band interpolation and Boltzmann transport, 4 runs (8 atoms): from 6 s (4 bands, 96 irreducible k-points) to 21 s (5 bands, 1,520 irreducible k-points) on 4 vCPUs (AMD EPYC), summing to 51 s.", "Together these used 40 vCPU-minutes."]}}